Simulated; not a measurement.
{"formula": "C12H10Br2Se2", "space_group": "P2_1", "property": "effective masses", "method": {"name": "r²SCAN+rVV10 without spin–orbit coupling or phonons, as the bare bands' conductivity masses, averaged over each edge's carriers at 300 K", "program": "The DFT code and BoltzTraP2 26.3.1", "known_error": "We have no test on crystals of molecules, whose masses depend strongly on the functional, and whose real carriers often hop as small polarons."}, "notes": ["A carrier's mass is the harmonic mean over directions.", "The distance to the next band is the least at one k-point, among the states within 0.1 eV of the edge.", "Values are capped at 50 mₑ. A heavier mass is only rough, and the interpolation's noise can make it far too light.", "Coordinates of k are in the reciprocal axes of the conventional cell."], "caution": "The crystal's structure or ground state is in some doubt; see the notes after the results.", "structure": {"cell": {"a": 6.015, "b": 7.017, "c": 15.479, "beta": 91.19}, "sites": [["C", "2a", 0.0089, -0.0019, 0.4336], ["C", "2a", 0.0688, 0, 0.5208], ["C", "2a", 0.0892, 0.2782, 0.0074], ["C", "2a", 0.0926, 0.2674, 0.9177], ["C", "2a", 0.1611, 0.0611, 0.3735], ["C", "2a", 0.2593, 0.3717, 0.0525], ["C", "2a", 0.2785, 0.0642, 0.5467], ["C", "2a", 0.2645, 0.3555, 0.8737], ["C", "2a", 0.3693, 0.1316, 0.3988], ["C", "2a", 0.427, 0.1322, 0.4863], ["C", "2a", 0.4311, 0.4579, 0.0081], ["C", "2a", 0.4328, 0.4525, 0.9184], ["H", "2a", 0.0369, 0.6909, 0.1174], ["H", "2a", 0.0464, 0.712, 0.9584], ["H", "2a", 0.0478, 0.4506, 0.4316], ["H", "2a", 0.1542, 0.4477, 0.5865], ["H", "2a", 0.2581, 0.3794, 0.1224], ["H", "2a", 0.3266, 0.0613, 0.6145], ["H", "2a", 0.4113, 0.6853, 0.4927], ["H", "2a", 0.4356, 0.0221, 0.1163], ["H", "2a", 0.4843, 0.1832, 0.351], ["H", "2a", 0.4367, 0.0311, 0.9567], ["Se", "2a", 0.094, 0.0469, 0.252], ["Se", "2a", 0.2702, 0.3417, 0.7493], ["Br", "2a", 0.1151, 0.8429, 0.7588], ["Br", "2a", 0.3437, 0.6764, 0.2565]], "relaxed_in": "r²SCAN+rVV10", "starting_structure": "a measured one from the Crystallography Open Database"}, "values": {"electron_mass_mₑ": 1.5, "electron_masses_by_direction_mₑ": {"along b": 0.76, "along a": 1.5, "along c": "over 50"}, "electron_density_of_states_mass_mₑ": 2.1, "effective_density_of_conduction_states_at_300_K_per_cm3": 7.9e+19, "conduction_bottom_at": "zone-boundary point k = (0.5, 0, 0)", "distance_to_the_next_conduction_band_eV": 0.04, "hole_mass_mₑ": 2.3, "hole_masses_by_direction_mₑ": {"along b": 1.5, "along a": 1.6, "along c": "over 50"}, "hole_density_of_states_mass_mₑ": 5.5, "effective_density_of_valence_states_at_300_K_per_cm3": 3.2e+20, "valence_top_at": "near k = (0.37, 0.14, −0.2)", "distance_to_the_next_valence_band_eV": 0.0}, "ground_state": {"method": "r²SCAN+rVV10", "program": "dft", "energy_above_hull_meV_per_atom": 154, "magnetic_order": "none"}, "notes_on_the_results": {"notes": ["Electrons, whose edge lies at the zone-boundary point k = (0.5, 0, 0): 0.76 mₑ along b, 1.46 along a and 770 along c, with a harmonic mean of 1.50. Their density-of-states mass, with all bands and valleys, is 2.15 mₑ. At the edge's own wavevector, the next band lies 0.05 eV higher. Among the states within 0.1 eV of the edge, that vertical distance falls to about 0.04 eV.", "Holes, whose edge lies at a point near k = (0.37, 0.14, −0.2): 1.46 mₑ along b, 1.64 along a and 280 along c, with a harmonic mean of 2.31. Their density-of-states mass, with all bands and valleys, is 5.47 mₑ. At the edge's own wavevector, the next band lies 0.19 eV lower. Among the states within 0.1 eV of the edge, that vertical distance falls to zero.", "The remaining notes are on the crystal's structure and ground state.", "In our tests on crystals of molecules, so narrow a gap in r²SCAN+rVV10 was typically 25 to 40% narrower than HSE06's, which may itself be too narrow."]}, "run_times": {"this_property": ["r²SCAN+rVV10 single point with band energies, 7 runs (52 atoms, 18 k-points): from 23 s (bands at 1 k-point) to 2.8 min (bands at 320 k-points) on 16 vCPUs (Intel Xeon), summing to 13 min.", "BoltzTraP2, band interpolation and Boltzmann transport (52 atoms, 4 bands, 603 irreducible k-points): 13 s on 4 vCPUs (AMD EPYC).", "Together these used 3.5 vCPU-hours."]}}